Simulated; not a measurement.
{"formula": "Mg3RuPd2In3", "space_group": "P-62m", "property": "plasma frequency and Fermi velocity", "method": {"name": "r²SCAN", "program": "The DFT code and BoltzTraP2 26.3.1", "known_error": "In our tests on 28 metals, its plasma frequencies missed the measured ones by 13% in the median and were mostly too high, most of all in the magnets Fe and FeSn, at 1.7 and 2.6 times the measured."}, "notes": ["BoltzTraP2 interpolated the bands from 285 irreducible k-points. The sums over the Fermi surface are at 300 K, without spin–orbit coupling. The plasma frequency is Drude's, unscreened. All electrons are taken to have one mean free path λ, which isn't calculated. Correlations that make electrons heavier are left out."], "values": {"plasma_frequency_eV": 3.9, "rms_fermi_velocity_1e5_m_per_s": 5.67, "resistivity_times_mean_free_path_1e-16_ohm_m2": 19.2, "lowest_plasma_frequency_eV": 3.83, "highest_plasma_frequency_eV": 4.02, "resistivity_times_mean_free_path_along_best_axis_1e-16_ohm_m2": 17.6, "resistivity_times_mean_free_path_along_worst_axis_1e-16_ohm_m2": 20.2}, "structure": {"cell": {"a": 7.643, "c": 3.292}, "sites": [["Mg", "3f", 0.3854, 0, 0], ["Ru", "1a", 0, 0, 0], ["Pd", "2d", "1/3", "2/3", 0.5], ["In", "3g", 0.7189, 0, 0.5]], "relaxed_in": "r²SCAN", "starting_structure": "a calculated one from the Alexandria database"}, "ground_state": {"method": "r²SCAN", "program": "dft", "energy_above_hull_meV_per_atom": 64, "magnetic_order": "none"}, "notes_on_the_results": {"notes": ["The plasma frequency is 3.83 eV in the ab plane and 4.02 along c, with a root mean square of 3.90. On their own k-mesh, these sums have 0.33 states per eV and atom at the Fermi level.", "The resistivity times λ is 20.2 × 10⁻¹⁶ Ω m² in the ab plane and 17.6 along c, with a harmonic mean of 19.2."]}, "run_times": {"this_property": ["r²SCAN single point with band energies (9 atoms, 300 k-points, bands at 56 k-points): 19 s on 4 vCPUs (Intel Xeon).", "r²SCAN single point with band energies, 4 runs (9 atoms, 300 k-points): from 12 s (bands at 132 k-points) to 19 s (bands at 320 k-points) on 16 vCPUs, summing to 58 s.", "BoltzTraP2, band interpolation and Boltzmann transport, 3 runs (9 atoms, 6 bands): from 4 s (56 irreducible k-points) to 5 s (285 irreducible k-points) on 4 vCPUs (AMD EPYC), summing to 14 s.", "Together these used 18 vCPU-minutes."]}}